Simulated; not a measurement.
{"formula": "SnSO4", "space_group": "P-1", "property": "relaxed structure and formation energy", "method": {"name": "r²SCAN+rVV10", "program": "dft", "known_error": "On layered crystals in our tests, it missed measured formation enthalpies by 0.08 eV per atom and volumes by 1.9% on average. Its competing phases and elements may have used any of our builds. Put on one zero, their energies agreed within 0.13 meV per atom in nine of ten, but about one magnetic run in fifty ended in another state."}, "notes": ["A learned potential took the relaxation's first steps, and DFT finished it. No distortion of lower symmetry was looked for, except any that an order of spins or orbitals brings, so the crystal may be unstable against one.", "The values with spin–orbit coupling rest on a further run, with no atom moved. All the others leave it out.", "The hull is built from a list of measured and predicted phases of these elements, in the same method. Most of those were relaxed by a learned potential and then loosely by DFT, which in a few left the potential's cell as it was.", "A label such as O1 counts that element's sites, in the structure's order.", "A crystal with this formula and space group has been made, but this one began from another, predicted structure, and needn't have the same arrangement of atoms.", "The formation energy is relative to grey Sn, orthorhombic S₈ and O₂ molecules.", "The gap in r²SCAN+rVV10 is typically 20 to 30% too narrow, by our tests."], "structure": {"cell": {"a": 4.742, "b": 5.231, "c": 6.97, "alpha": 89.58, "beta": 83.99, "gamma": 86.05}, "sites": [["Sn", "2i", 0.2412, 0.33, 0.2451], ["S", "2i", 0.2562, 0.1203, 0.7408], ["O", "2i", 0.2041, 0.303, 0.5832], ["O", "2i", 0.1168, 0.2315, 0.9213], ["O", "2i", 0.152, 0.8651, 0.6995], ["O", "2i", 0.4318, 0.9258, 0.2492]], "relaxed_in": "r²SCAN+rVV10", "before_relaxation": {"source": "a calculated one from the Alexandria database", "space_group": "P-1", "cell": {"a": 4.953, "b": 5.271, "c": 7.312, "alpha": 89.51, "beta": 89.3, "gamma": 84.31}, "sites": [["Sn", "2i", 0.2063, 0.3214, 0.2517], ["S", "2i", 0.2743, 0.1261, 0.7479], ["O", "2i", 0.1721, 0.2766, 0.5858], ["O", "2i", 0.1727, 0.2659, 0.9137], ["O", "2i", 0.1833, 0.861, 0.7452], ["O", "2i", 0.4214, 0.9093, 0.2556]]}}, "values": {"formation_energy_eV_per_atom": -1.507, "energy_above_hull_meV_per_atom": 63, "cohesive_energy_eV_per_atom": 4.5, "band_gap_eV": 4.12, "gap_is_direct": false, "least_direct_gap_eV": 4.5, "density_g_per_cm3": 4.16, "volume_Å3_per_atom": 14.29, "magnetic_order": "none", "formation_energy_with_spin_orbit_eV_per_atom": -1.501, "band_gap_with_spin_orbit_eV": 4.09, "least_direct_gap_with_spin_orbit_eV": 4.45, "dimensions_of_bonding": 2, "is_polar": false, "nearest_neighbours_Å": {"S–O": 1.46, "Sn–O": 2.18}, "neighbours": {"Sn": "5 O (4 at 2.18 to 2.46 and 1 at 2.92 Å) [2 more O at 3.05 Å]", "S": "4 O at 1.46 to 1.50 Å", "O1": "1 S at 1.48 Å and 2 Sn at 2.35 and 2.92 Å", "O2": "1 S at 1.46 Å and 1 Sn at 2.46 Å (S–O–Sn 138°)", "O3": "1 S at 1.50 Å and 1 Sn at 2.18 Å (S–O–Sn 138°)", "O4": "1 S at 1.49 Å and 1 Sn at 2.24 Å (S–O–Sn 119°)"}, "shortest_distances_of_other_pairs_Å": {"Sn–S": 3.24}, "lowest_mixture_of_other_formulas": [{"formula": "Sn(SO4)2", "space_group": "Pbca", "share_of_atoms": 0.611, "formation_energy_eV_per_atom": -1.504, "structure_is_from": "the Materials Project"}, {"formula": "SnO2", "space_group": "P4_2/mnm", "share_of_atoms": 0.333, "formation_energy_eV_per_atom": -1.953, "structure_is_from": "the Materials Project"}, {"formula": "S", "share_of_atoms": 0.056}], "energy_above_that_mixture_meV_per_atom": 63}, "measured": ["Measured on SnSO4 (Pnma): density 4.15 g/cm³ (experimental, not X-ray).", "Measured on SnSO4 (orthorhombic, Pnma): density 4.15 g/cm³ (298 K).", "Measured on SnSO4 (Pnma): density 4.2 g/cm³.", "Measured on SnSO4 (Pnma): formation enthalpy -887 kJ/mol, or -1.53 eV/atom.", "Measured on SnSO4 (Pnma): formation enthalpy -887 kJ/mol.", "Measured on SnSO4 (Pnma): formation enthalpy -887 kJ/mol (298.15 K).", "Measured on SnSO4 (Pnma): volume 13.87 Å³/atom (diffraction)."], "notes_on_the_results": {"notes": ["Through its 5 O, Sn shares an edge with 1 Sn, and corners with 5 S. Through its 4 O, S shares corners with 5 Sn.", "The strongest bonds, judged by their lengths, form layers, and the shortest contact between those is Sn–O at 2.92 Å.", "Another structure of this formula, a measured one (COD 2106908) in space group Pnma, lies 9 meV per atom below the crystal. That structure has a formation energy of −1.516 eV per atom and 13.8 Å³ per atom, and is listed with 24 atoms in its primitive cell. On its own mesh of k-points, that structure's gap is 4.5 eV in r²SCAN+rVV10.", "No moments survive from a start with parallel spins.", "The band gap is indirect, from the zone-boundary point k = (0, 0.5, 0.5) to the zone-boundary point k = (0.5, 0, 0.5). The least direct gap lies at a point near k = (0.03, 0.48, 0.34). Here k is in the reciprocal axes of the conventional cell."]}, "run_times": {"relaxation_and_ground_state": ["The learned potential PET-MAD, first guess at the structure, which DFT may not use (12 atoms): 11 s on 4 vCPUs (Intel Xeon).", "r²SCAN+rVV10 single point (12 atoms, 60 k-points, spin-polarised): 6 s on 16 vCPUs (AMD EPYC).", "r²SCAN+rVV10 single point (12 atoms, 40 k-points): 7 s on 4 vCPUs (AMD EPYC).", "r²SCAN+rVV10 relaxation, 3 runs (12 atoms): from 7 s (60 k-points, 2 steps) to 14 s (60 k-points, 13 steps) on 16 vCPUs (AMD EPYC), summing to 33 s.", "r²SCAN+rVV10 single point with band energies, 2 runs (12 atoms, 60 k-points): 7 s (bands at 45 k-points) and 11 s (bands at 195 k-points) on 16 vCPUs (AMD EPYC).", "r²SCAN+rVV10 single point with band energies (12 atoms, 60 k-points, bands at 15 k-points): 11 s on 4 vCPUs (AMD EPYC).", "r²SCAN+rVV10+SOC single point with band energies (12 atoms, 40 k-points, bands at 15 k-points): 10 s on 16 vCPUs (AMD EPYC).", "Together these used 20 vCPU-minutes."]}}